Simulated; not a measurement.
{"series": "CpH* → (Cp)* + H* (CpH is cyclopentadiene, C5H6) (Cp is cyclopentadienyl, C5H5) on NiSi₂(111)", "what_changes": "the layer that covers the face", "about": "These values are gathered from the members' own records, and the series may have further members that aren't given here. A pair of members is compared in the methods that have both. The methods disagree on it if two put it in opposite orders, each by more than any stated margin, and it's otherwise too close to tell if one is within that margin. Signs are counted likewise. A percentage is null where the mean size is within the margin. Agreement between methods doesn't show that they're right.", "quantities": [{"quantity": "the top above the free molecule, in eV", "methods_and_checks": ["Plane-wave PAW DFT. rev-vdW-DF2 made the structures and vibrations, from starts that learned potentials proposed, and r²SCAN+rVV10, optB88-vdW and RPBE are single points on those structures. optB88-vdW is close kin to rev-vdW-DF2, so their agreement shows little. RPBE has no dispersion, so it binds large fragments too weakly, to the slab and to each other. A star marks what is adsorbed. Energies are electronic, with no zero-point energy unless they say so. PET-MAD ran with D3 dispersion. A covered cell keeps its whole layer, and no barrier to getting through that is counted. Against 15 barriers of small molecules on Ru, Rh, Ir and NiAl, derived from measurements (three are those of functionals that match molecular beams, one of them RPBE), the mean absolute error was 0.41 eV (46% of the mean size) in rev-vdW-DF2, 0.50 (55%) in r²SCAN+rVV10, 0.35 (39%) in optB88-vdW and 0.16 (18%) in RPBE. On average rev-vdW-DF2 put the 7 from the gas 0.56 eV (77%) too low, the 5 splittings on the surface 0.29 eV (31%) too low and the 3 recombinations 0.28 eV (22%) too high. In rev-vdW-DF2, 29 differences between them of over 0.2 eV (0.87 on average) were 58% off, and 86% had the right sign. So rev-vdW-DF2 missed our pass mark (0.2 eV and 25%, with differences under 50% off and 85% right in sign). RPBE met it. Trends between faces are barely tested. No measured case had a halogen, a precursor or a large ligand, or was on Mo or a silicide. That check is of clean faces. Among spectators only two values were checked, water's binding among O on Ru and CO's barrier to burning among O on Rh (with 0.44 of a layer, against the measured 0.5), and the mean absolute error was 0.18 eV (20% of the mean size) in rev-vdW-DF2, 0.33 (37%) in r²SCAN+rVV10, 0.18 (21%) in optB88-vdW and 0.27 (30%) in RPBE. These are too few for a pass."], "members": [{"member": "none", "rev-vdW-DF2": -0.21, "r²SCAN+rVV10": -0.33, "optB88-vdW": -0.22, "RPBE": 0.72}, {"member": "Si*, 18 in the cell, or 15.6 a nm²", "note": "Its own record lists doubts. ", "r²SCAN+rVV10": -0.11, "optB88-vdW": -0.29, "RPBE": 0.78}]}]}